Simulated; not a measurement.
{"formula": "YTiTaIr2", "space_group": "I-4m2", "property": "Mössbauer parameters", "of": {"nucleus": "193Ir"}, "method": {"name": "r²SCAN", "program": "dft", "known_error": "These runs use's own PAW data, which differ from the ground state's."}, "notes": ["Spin–orbit coupling is left out, which can move the gradients at and beside Ta and Ir. In our tests it moved some heavy elements' by next to nothing, and Bi's in Bi₂Se₃ by over half."], "values": {"sites": {"Ir": {"isomer_shift_mm_per_s": 2.78, "quadrupole_splitting_mm_per_s": -2.9, "Vzz_1e21_V_per_m2": -18.5, "asymmetry": 0.31, "Vzz_axis": "along c (towards a neighbouring Ir)"}}}, "structure": {"cell": {"a": 4.337, "c": 10.532}, "sites": [["Y", "2a", 0, 0, 0], ["Ti", "2c", 0, 0.5, 0.25], ["Ta", "2d", 0, 0.5, 0.75], ["Ir", "4e", 0, 0, 0.3781]], "relaxed_in": "r²SCAN", "starting_structure": "a calculated one from the Alexandria database"}, "ground_state": {"method": "r²SCAN", "program": "dft", "energy_above_hull_meV_per_atom": null, "magnetic_order": "none"}, "notes_on_the_results": {"notes": ["The parameters are for atoms at rest. Velocities are for the γ ray of 73 keV. The splitting has the sign of eQVzz, for the ground level's tabulated quadrupole moment Q of +751 mb (Stone, IAEA, INDC(NDS)-0833, 2021).", "By Löwdin's projections in the DFT code, Ir's d orbitals hold 7.94 electrons, and dxy + dx²−y² − (dxz + dyz)/2 − dz² is +0.01, with z along the axis of Vzz. These counts move charge from anions to cations, so they compare only between sites with like neighbours, and to about 0.03 electron. A positive imbalance makes Vzz more positive, but uneven p orbitals, which aren't counted, often outweigh it.", "The isomer shift is against Ir metal, from the density at the nucleus by a straight line that is fitted to the measured shifts of 7 sites. So few sites make the known error itself unsure, and five of them are complex ions, which we calculated in salts of our own choice.", "The remaining notes are on the crystal's structure and ground state.", "We don't give the energy above the hull, which is in doubt."]}, "run_times": {"this_property": ["r²SCAN single point with electric field gradients (5 atoms, 4,000 k-points): 92 s on 4 vCPUs (Intel Xeon).", "r²SCAN single point with electric field gradients on a coarser k-mesh as a check (5 atoms, 1,944 k-points): 52 s on 4 vCPUs (Intel Xeon).", "r²SCAN single point (5 atoms, 864 k-points): 22 s on 4 vCPUs (AMD EPYC).", "Together these used 11 vCPU-minutes."]}}